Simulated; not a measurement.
{"formula": "Sr4CuMn2O9", "space_group": "P1", "property": "relaxed structure and formation energy", "method": {"name": "r²SCAN+U (U = 1.7 eV on Mn)", "program": "dft", "known_error": "On oxides and halides with a U in our tests, it missed measured formation enthalpies by 0.03 eV per atom and volumes by 1% on average. Its competing phases and elements may have used any of our builds. Put on one zero, their energies agreed within 0.13 meV per atom in nine of ten, but about one magnetic run in fifty ended in another state."}, "notes": ["A learned potential took the relaxation's first steps, and DFT finished it. No distortion of lower symmetry was looked for, except any that an order of spins or orbitals brings, so the crystal may be unstable against one.", "The hull is built from a list of measured and predicted phases of these elements, in the same method. Most of those were relaxed by a learned potential and then loosely by DFT, which in a few left the potential's cell as it was.", "The energies of the metals with a U, and of O₂, F₂ and Cl₂, each have a shift that is fitted to measured formation enthalpies.", "A label such as Sr1 counts that element's sites, in the structure's order.", "The formation energy is relative to fcc Sr (ferromagnetic in r²SCAN, unlike the real metal; the moments lower that metal by about 8 meV per Sr atom), fcc Cu, Mn's fitted energy and O₂'s fitted energy.", "Our list of phases has no other structure of this formula, so none was compared.", "The relaxed crystal is itself among the listed phases, one from the Materials Project.", "r²SCAN binds monovalent Cu in oxides too weakly against divalent Cu and the metal, by about 0.1 eV for each Cu atom in our test against measurement. So it makes Cu₂O unstable against CuO and Cu, though the real one is stable.", "r²SCAN+U can choose the wrong magnetic order, or give one to a crystal that really has none."], "caution": "Some of these results are doubtful; see the notes after them.", "values": {"formation_energy_eV_per_atom": -2.514, "energy_above_hull_meV_per_atom": 0, "band_gap_eV": 1.46, "gap_is_direct": false, "least_direct_gap_eV": 2.11, "density_g_per_cm3": 5.33, "volume_Å3_per_atom": 13.0, "magnetic_order": "ferrimagnetic", "kind_of_order_is_decided_in_this_method": false, "net_moment_μB_per_formula_unit": 1.0, "dimensions_of_bonding": 3, "is_polar": true, "nearest_neighbours_Å": {"Mn–O": 1.8, "Cu–O": 1.96, "Sr–O": 2.4}, "neighbours": {"Sr1 and Sr6": "9 O at 2.45 to 2.97 Å", "Sr2 and Sr8": "9 O at 2.40 to 3.02 Å", "Sr3 and Sr4": "8 O at 2.46 to 2.74 Å", "Sr5": "8 O at 2.43 to 2.81 Å", "Sr7 and Sr12": "9 O at 2.45 to 2.84 Å", "Sr9, Sr10 and Sr11": "10 O at 2.55 to 3.10 Å", "Cu1, Cu2 and Cu3": "6 O (4 at 1.96 to 2.00 and 2 at 2.75 to 2.84 Å) and 2 Mn at 2.68 to 2.70 Å [CuO₄ square, angles 81 to 99°]", "Mn1, Mn2, Mn3, Mn4, Mn5 and Mn6": "6 O at 1.80 to 2.03 Å [MnO₆ octahedron, uneven bonds, angles 79 to 96°]", "O1, O6, O7, O12 and O22": "1 Mn at 1.80 to 1.85 Å, 4 Sr at 2.42 to 2.93 Å and 1 Cu at 2.75 to 2.84 Å", "O2, O3, O4, O5, O8, O9, O10 and O11": "1 Mn at 1.88 to 1.90 Å, 1 Cu at 1.98 to 2.00 Å (Mn–O–Cu 87 to 88°) and 4 Sr at 2.46 to 2.97 Å", "O13, O14, O15, O19, O20, O21, O25, O26 and O27": "2 Mn at 1.90 to 2.03 Å (79 to 84° apart) and 4 Sr at 2.53 to 2.78 Å", "O16 and O24": "1 Mn at 1.85 to 1.86 Å, 1 Cu at 1.96 Å (Mn–O–Cu 89°) and 4 Sr (2 at 2.45 to 2.67 and 2 at 3.00 to 3.10 Å)", "O17 and O23": "1 Mn at 1.86 to 1.87 Å, 1 Cu at 1.96 Å (Mn–O–Cu 89°) and 4 Sr (1 at 2.45 and 3 at 2.79 to 2.97 Å)", "O18": "1 Mn at 1.81 Å, 4 Sr (3 at 2.40 to 2.64 and 1 at 2.96 Å) and 1 Cu at 2.80 Å"}, "shortest_distances_of_other_pairs_Å": {"Mn–Mn": 2.56, "Sr–Mn": 3.11, "Sr–Cu": 3.19, "Sr–Sr": 3.47}, "lowest_mixture_of_other_formulas": [{"formula": "Sr7Mn4O15", "space_group": "P2_1/c", "share_of_atoms": 0.812, "formation_energy_eV_per_atom": -2.709, "structure_is_from": "the Materials Project"}, {"formula": "SrCuO2", "space_group": "Cmcm", "share_of_atoms": 0.125, "formation_energy_eV_per_atom": -2.015, "structure_is_from": "the Materials Project"}, {"formula": "CuO", "space_group": "C2/c", "share_of_atoms": 0.062, "formation_energy_eV_per_atom": -0.845, "structure_is_from": "the Materials Project"}], "energy_above_that_mixture_meV_per_atom": -8}, "structure": {"cell": {"a": 7.807, "b": 9.594, "c": 9.599, "alpha": 60.25, "beta": 89.84, "gamma": 89.97}, "sites": [["Sr", "1a", 0, 0, 0], ["Sr", "1a", 0, 0.3546, 0.287], ["Sr", "1a", 0.2438, 0.0285, 0.3115], ["Sr", "1a", 0.2488, 0.3067, 0.6656], ["Sr", "1a", 0.254, 0.6619, 0.9569], ["Sr", "1a", 0.4996, 0.9717, 0.9711], ["Sr", "1a", 0.5021, 0.3356, 0.333], ["Sr", "1a", 0.5029, 0.6849, 0.6262], ["Sr", "1a", 0.7469, 0.6633, 0.983], ["Sr", "1a", 0.7486, 0.3408, 0.6337], ["Sr", "1a", 0.7522, 0.9952, 0.3103], ["Sr", "1a", 0.992, 0.6378, 0.6452], ["Cu", "1a", 0.0086, 0.9424, 0.6958], ["Cu", "1a", 0.2489, 0.6679, 0.3666], ["Cu", "1a", 0.4896, 0.2769, 0.0323], ["Mn", "1a", 0.1551, 0.3369, 0.9673], ["Mn", "1a", 0.3444, 0.0052, 0.6362], ["Mn", "1a", 0.5856, 0.6697, 0.3023], ["Mn", "1a", 0.6755, 0.01, 0.6323], ["Mn", "1a", 0.8239, 0.3373, 0.9677], ["Mn", "1a", 0.9132, 0.6704, 0.299], ["O", "1a", 0.0271, 0.6771, 0.1278], ["O", "1a", 0.0574, 0.5108, 0.4559], ["O", "1a", 0.0577, 0.8224, 0.3108], ["O", "1a", 0.1995, 0.8544, 0.6257], ["O", "1a", 0.2023, 0.9856, 0.805], ["O", "1a", 0.2244, 0.1785, 0.4803], ["O", "1a", 0.2734, 0.4932, 0.7948], ["O", "1a", 0.2982, 0.1684, 0.9871], ["O", "1a", 0.2985, 0.3482, 0.1192], ["O", "1a", 0.4379, 0.8259, 0.3019], ["O", "1a", 0.4436, 0.5154, 0.4668], ["O", "1a", 0.4709, 0.6596, 0.1397], ["O", "1a", 0.5071, 0.0122, 0.4785], ["O", "1a", 0.5073, 0.1468, 0.6603], ["O", "1a", 0.5091, 0.8401, 0.7842], ["O", "1a", 0.6791, 0.3497, 0.1144], ["O", "1a", 0.6801, 0.175, 0.983], ["O", "1a", 0.7138, 0.4946, 0.7966], ["O", "1a", 0.748, 0.8254, 0.156], ["O", "1a", 0.7489, 0.6728, 0.4545], ["O", "1a", 0.751, 0.5175, 0.3091], ["O", "1a", 0.7847, 0.1816, 0.4751], ["O", "1a", 0.8178, 0.9959, 0.7945], ["O", "1a", 0.8212, 0.864, 0.6182], ["O", "1a", 0.9902, 0.1847, 0.1367], ["O", "1a", 0.9915, 0.3108, 0.8283], ["O", "1a", 0.9923, 0.4908, 0.9626]], "relaxed_in": "r²SCAN+U (U = 1.7 eV on Mn)", "before_relaxation": {"source": "a calculated one from the Materials Project", "space_group": "P1", "cell": {"a": 7.805, "b": 9.597, "c": 9.602, "alpha": 60.23, "beta": 89.87, "gamma": 89.99}, "sites": [["Sr", "1a", 0, 0, 0], ["Sr", "1a", 0.0002, 0.3551, 0.2847], ["Sr", "1a", 0.2445, 0.0289, 0.3099], ["Sr", "1a", 0.2494, 0.306, 0.6652], ["Sr", "1a", 0.2546, 0.6619, 0.9545], ["Sr", "1a", 0.5005, 0.9707, 0.9698], ["Sr", "1a", 0.5028, 0.3354, 0.3323], ["Sr", "1a", 0.5039, 0.6861, 0.6237], ["Sr", "1a", 0.7472, 0.6631, 0.9806], ["Sr", "1a", 0.7493, 0.3402, 0.633], ["Sr", "1a", 0.7533, 0.9948, 0.3097], ["Sr", "1a", 0.9927, 0.6372, 0.6435], ["Cu", "1a", 0.0077, 0.9417, 0.6962], ["Cu", "1a", 0.2498, 0.668, 0.3642], ["Cu", "1a", 0.492, 0.2757, 0.031], ["Mn", "1a", 0.1574, 0.3371, 0.966], ["Mn", "1a", 0.3428, 0.0058, 0.6344], ["Mn", "1a", 0.5854, 0.6691, 0.301], ["Mn", "1a", 0.6757, 0.0092, 0.6319], ["Mn", "1a", 0.8244, 0.337, 0.9665], ["Mn", "1a", 0.9143, 0.6697, 0.2983], ["O", "1a", 0.0283, 0.6767, 0.1275], ["O", "1a", 0.0578, 0.5103, 0.4556], ["O", "1a", 0.0576, 0.8214, 0.3113], ["O", "1a", 0.1983, 0.8549, 0.6237], ["O", "1a", 0.2016, 0.9863, 0.8036], ["O", "1a", 0.225, 0.1792, 0.4785], ["O", "1a", 0.2743, 0.4934, 0.7937], ["O", "1a", 0.2993, 0.1679, 0.986], ["O", "1a", 0.3003, 0.3479, 0.118], ["O", "1a", 0.4387, 0.826, 0.3002], ["O", "1a", 0.444, 0.5152, 0.4661], ["O", "1a", 0.4713, 0.6585, 0.139], ["O", "1a", 0.507, 0.012, 0.4781], ["O", "1a", 0.5075, 0.1463, 0.6586], ["O", "1a", 0.5076, 0.8404, 0.7829], ["O", "1a", 0.6809, 0.3481, 0.1148], ["O", "1a", 0.6819, 0.174, 0.9813], ["O", "1a", 0.7139, 0.4942, 0.7965], ["O", "1a", 0.7485, 0.8242, 0.1552], ["O", "1a", 0.749, 0.672, 0.4533], ["O", "1a", 0.7516, 0.5171, 0.3081], ["O", "1a", 0.7863, 0.1792, 0.4749], ["O", "1a", 0.8165, 0.9945, 0.7952], ["O", "1a", 0.8195, 0.8608, 0.6203], ["O", "1a", 0.9913, 0.1848, 0.1352], ["O", "1a", 0.9924, 0.3109, 0.8277], ["O", "1a", 0.9933, 0.4899, 0.9617]]}}, "notes_on_the_results": {"notes": ["Through its 8 to 10 O, each Sr shares faces with 4 to 6 Sr and 2 to 4 Mn, edges with 2 to 4 Sr and 2 to 3 Cu, and corners with 4 to 6 Sr, 0 to 2 Cu and 2 to 4 Mn. Through its 6 O, each Cu shares faces with 2 Mn, edges with 9 Sr, and corners with 6 Sr. Through its 6 O, each Mn shares faces with 6 Sr, 1 Cu and 1 Mn, and corners with 6 Sr.", "The magnetic order is undecided, since the lowest states are too close to rank with confidence.", "The gap depends on the order: in r²SCAN+U and on the same k-points, another state, with opposed spins and no net moment, has a gap that is 0.08 eV wider.", "Occupations of the d shells' natural orbitals, out of 1 for each spin, with U = 1.7 eV on Mn: Mn1, majority 0.99 × 3, 0.49, 0.47 and minority 0.34, 0.33, 0.15 × 2, 0.13; Mn2, majority 0.99 × 3, 0.50, 0.48 and minority 0.34, 0.32, 0.15 × 2, 0.12; Mn3, majority 0.99 × 3, 0.49, 0.48 and minority 0.34, 0.32, 0.15 × 2, 0.12; Mn4, majority 0.99 × 3, 0.49, 0.47 and minority 0.34, 0.33, 0.16, 0.15, 0.13. Other sites are left out.", "The band gap runs from the top of the valence bands at Γ in the majority spin to the bottom of the conduction bands at Γ in the other. The least direct gap within one spin lies at a point near k = (0.45, 0.57, 0.26). Here k is in the reciprocal axes of the conventional cell.", "The crystal has moments on Cu, which has no U, and in our tests on such compounds the gap in r²SCAN+U was typically a third of HSE06's."]}, "run_times": {"relaxation_and_ground_state": ["The learned potential PET-OMat, first guess at the structure, which DFT may not use (48 atoms): 19 s on 4 vCPUs (AMD EPYC).", "r²SCAN+U single point, 112 runs: from 19 s (48 atoms, 3×3×3 k-mesh, light settings) to 8.6 min (96 atoms, 32 k-points, spin-polarised) on 16 vCPUs, summing to 2.0 h.", "r²SCAN+U relaxation, 5 runs (spin-polarised, 5 steps): from 63 s (48 atoms, 3×3×3 k-mesh) to 4.3 min (96 atoms, 8 k-points) on 16 vCPUs, summing to 13 min.", "r²SCAN+U single point with band energies, 2 runs (48 atoms, 64 k-points, spin-polarised): 4.0 min (bands at 107 k-points) and 4.0 min (bands at 22 k-points) on 16 vCPUs.", "Together these used 38 vCPU-hours."]}}